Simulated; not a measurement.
{"material": "amorphous SiO₂/largely crystalline HfO₂ with an oxide layer of 50% Ga and 50% Tc", "family": "dipole layers between amorphous silica and largely crystalline hafnia", "design": {"dopant": "Ga", "codopant": "Tc", "share": 50}, "added_cations_1e14_per_cm2": {"Ga": 3.63, "Tc": 3.63}, "method": "Learned potentials made this structure. NEP89 quenched the two films, and PET-MAD relaxed them, and then, with every mass set to 25 u, melted the middle of the stack at 5000 K, held it at 3200 K for 4.5 ps, cooled it to 1400 K in 9 ps and then to 100 K, and relaxed it. r²SCAN at 500 eV (PAW, Γ point, dipole correction) then relaxed it for up to 12 steps, towards 0.12 eV/Å. Atoms tagged 0 stayed where the potentials put them, and those tagged 2 moved as one body. The undoped stacks' and crystalline oxides' values were calculated beforehand in the DFT code, with the same PAW files. A threshold shift is the vacuum step of a blank, which is the same stack with a layer of HfO₂, less this stack's. In trials with Tc alone, no chain of bonds joined the silica to the hafnia in 8 of 11 cells. The shift of such a cell is that of two separate faces with the oxide between them, and not of a bonded gate stack.", "check_against_measurements": "This method missed its check: for six elements, differences between mean shifts were 0.32 V off, where 0.25 was allowed and predicting no change gives 0.44. That supports a large change's direction, and not its size. The other quantities are unchecked. No measured shift was compared for Ga. No measured shift was compared for Tc.", "limits": "There is no silicon channel, gate metal or fixed charge, and the layer was put at the interface by hand. The potentials have no explicit long-range electrostatics. PET-MAD's energies favour large dipoles more than r²SCAN's do, so it probably exaggerates differences between layers. The slab's free faces can set its gap. The melt's height is fixed by an assumed volume for each oxide, which the added thickness mostly repeats.", "note": "This is one small glass. Its step scatters from glass to glass by 0.6 to 1.2 V, depending on the layer, so only the mean of many is a prediction. A state's shares are as the DFT code divides it among the atoms, and another division would give other shares.", "zero_of_the_shifts": "The blank only adds HfO₂ to HfO₂, which should shift nothing, yet its vacuum step lies 0.26 ± 0.05 V from that of the stack with no layer, for an unknown cause. So the zero of these shifts is unsure by about that much, and those from the blank were mostly more negative than the measured ones. This layer's mean shift is negative from the blank and positive from the stack with no layer, so the calculation doesn't show which way it moves a threshold.", "threshold_shift_of_all_cells_V": {"mean": -0.066, "standard_error": 0.079, "cells": 108, "mean_from_the_stack_with_no_layer": 0.228}, "r2SCAN": {"vacuum_step_hafnia_less_silica_eV": -1.07, "slab_gap_eV": 0.578, "highest_filled_state_shares": {"O": 0.95, "Si": 0.0, "Hf": 0.05, "Ga": 0.0, "Tc": 0.0}, "lowest_empty_state_shares": {"O": 0.5, "Si": 0.01, "Hf": 0.0, "Ga": 0.0, "Tc": 0.49}, "threshold_shift_V": 0.154, "largest_force_left_eV_per_angstrom": 0.072, "dopants": {"Ga": {"effective_coordination_number": 3.81, "oxygen_bond_angstrom": 1.834, "share_of_its_oxygens_on_Si": 0.4, "share_of_its_oxygens_on_Hf": 0.4}, "Tc": {"effective_coordination_number": 3.94, "oxygen_bond_angstrom": 1.721, "share_of_its_oxygens_on_Si": 0.12, "share_of_its_oxygens_on_Hf": 0.25}}, "Si_O_Si_bridges": 43, "oxygens_on_one_Si": 10, "O_O_bonds": 0}, "structure_from_the_learned_potentials": {"cell_angstrom": [10.5, 10.5, 31.0], "elements": "O O O O O O O O O O Si O O Si O Si O Si Si Si O O Si O Si Si O O O O O O O O O Si Si Si Si O O O O Si Si Si Si O O O O O O Si O Si Si Si O Si Si O O O Si O O O O O O O O O Hf O O Hf O O O O Hf Hf O Hf Hf O O O O O O O Hf Hf Hf O O O Hf O O O O Hf O O O O O Hf Hf O O O O Hf O O O Hf Hf O O Hf Hf O O O Hf O Hf O O Hf Hf O Hf O Hf O O O O O O O Ga O O O O O O Tc O Tc O Tc Ga Ga O O O O O Tc O Ga O O", "tags": "1111110101100110011011001100011111101000000011001010110101000101010000002122121222221111211211111221122111122212122222112121221122222111112122111111111111111111111111111111", "positions_angstrom": [[2.82, 6.575, 13.17], [5.124, 9.614, 13.456], [9.638, 10.246, 11.173], [1.427, 0.474, 10.169], [7.846, 1.092, 12.63], [3.21, 7.409, 19.628], [4.453, 9.65, 7.042], [0.793, 2.526, 11.728], [8.537, 1.467, 6.594], [8.754, 6.969, 10.916], [3.062, 5.413, 12.074], [7.376, 3.233, 5.281], [0.946, 4.693, 7.283], [4.0, 2.506, 12.486], [5.82, 0.082, 10.837], [6.876, 3.673, 9.204], [5.668, 2.308, 6.806], [6.976, 2.229, 13.399], [1.78, 2.029, 10.514], [7.638, 4.477, 6.322], [7.355, 4.823, 10.203], [6.986, 2.127, 9.684], [7.037, 1.801, 6.066], [3.736, 7.984, 9.101], [3.745, 10.279, 14.029], [10.474, 10.32, 9.796], [4.227, 7.091, 6.695], [0.634, 2.072, 6.874], [2.06, 8.692, 7.176], [1.575, 5.014, 11.549], [3.632, 4.057, 12.825], [3.93, 5.857, 10.755], [9.813, 10.443, 13.897], [9.436, 10.493, 17.107], [10.281, 4.369, 13.484], [10.15, 5.696, 7.306], [8.816, 4.818, 14.089], [1.544, 3.213, 7.612], [5.978, 0.838, 9.453], [6.539, 0.26, 5.689], [0.088, 8.867, 9.008], [5.784, 6.479, 8.671], [7.687, 3.846, 7.82], [4.573, 2.698, 7.932], [8.926, 7.397, 12.459], [4.787, 6.983, 9.906], [0.469, 8.68, 7.426], [9.09, 5.178, 6.181], [5.698, 7.679, 11.026], [5.279, 3.87, 8.846], [6.49, 0.443, 17.331], [10.352, 9.984, 6.65], [3.301, 2.214, 11.049], [8.899, 10.358, 12.595], [9.738, 0.863, 8.781], [0.351, 4.068, 11.988], [5.798, 6.813, 7.064], [8.821, 5.52, 10.215], [4.536, 1.378, 8.888], [9.944, 0.983, 7.18], [3.575, 8.362, 7.512], [10.475, 7.614, 12.838], [6.461, 5.6, 6.235], [10.188, 8.119, 15.421], [6.073, 9.755, 6.905], [5.631, 2.487, 12.551], [9.519, 5.755, 8.8], [6.605, 8.215, 6.754], [3.15, 3.108, 7.271], [6.627, 10.364, 8.321], [1.504, 2.949, 9.2], [10.481, 7.232, 6.909], [4.653, 1.465, 23.902], [1.351, 6.221, 15.801], [1.151, 8.186, 25.291], [1.148, 9.44, 23.708], [7.759, 10.024, 20.045], [6.399, 5.602, 24.191], [6.739, 0.287, 22.141], [1.153, 6.715, 23.904], [6.399, 4.227, 25.661], [8.147, 9.442, 23.709], [9.9, 5.604, 24.191], [4.652, 2.935, 25.293], [9.819, 0.21, 22.046], [1.364, 4.205, 21.596], [8.253, 1.369, 21.266], [10.083, 5.509, 22.053], [8.15, 6.718, 23.901], [2.626, 8.629, 17.195], [2.08, 10.115, 19.605], [1.153, 4.189, 23.711], [8.365, 7.185, 21.028], [1.286, 2.645, 20.131], [1.446, 7.56, 14.219], [5.059, 3.405, 21.663], [0.926, 9.565, 21.499], [2.902, 1.787, 25.719], [2.9, 4.228, 25.67], [2.584, 0.178, 21.978], [2.952, 1.501, 20.504], [9.896, 1.788, 25.719], [2.902, 7.039, 25.719], [0.43, 3.769, 17.519], [7.471, 9.531, 15.181], [8.222, 4.764, 21.503], [2.913, 5.625, 22.054], [6.4, 9.479, 25.667], [8.151, 1.47, 23.893], [4.65, 6.717, 23.9], [6.242, 5.426, 22.055], [9.898, 0.352, 24.192], [10.062, 3.281, 19.261], [6.399, 7.036, 25.718], [9.9, 7.038, 25.717], [4.656, 9.441, 23.706], [4.647, 4.19, 23.71], [2.9, 0.353, 24.191], [3.258, 1.916, 18.324], [4.642, 9.655, 18.765], [1.149, 1.465, 23.908], [4.539, 6.384, 21.072], [4.652, 8.186, 25.291], [1.054, 7.664, 21.387], [2.901, 9.479, 25.66], [8.15, 2.936, 25.287], [7.294, 8.843, 21.59], [4.843, 1.786, 20.564], [8.15, 4.194, 23.705], [6.405, 1.785, 25.716], [8.149, 8.187, 25.292], [9.899, 4.23, 25.663], [6.403, 0.35, 24.191], [9.62, 3.111, 21.408], [7.997, 7.386, 17.226], [1.429, 5.386, 17.631], [10.173, 6.886, 20.18], [8.957, 5.194, 15.643], [1.15, 2.938, 25.296], [5.572, 8.066, 21.326], [2.901, 5.6, 24.196], [9.895, 9.48, 25.664], [9.095, 1.537, 19.357], [2.989, 2.967, 21.918], [4.659, 4.625, 20.203], [10.472, 6.749, 18.081], [5.656, 3.075, 17.446], [1.04, 5.204, 19.814], [9.646, 6.693, 16.411], [4.316, 0.109, 15.593], [10.228, 9.016, 19.791], [8.282, 6.199, 13.352], [5.908, 5.741, 16.286], [9.643, 4.398, 11.001], [5.708, 6.829, 18.816], [3.988, 3.154, 17.337], [3.458, 1.259, 13.415], [3.136, 8.934, 18.768], [2.487, 9.291, 14.161], [6.141, 0.002, 15.775], [9.41, 9.746, 15.523], [9.159, 10.177, 18.827], [8.843, 4.882, 19.606], [8.012, 8.87, 12.571], [6.52, 1.546, 14.849], [3.56, 2.87, 15.743], [7.779, 3.581, 13.768], [6.275, 7.078, 17.222], [7.07, 3.018, 21.392], [5.993, 9.175, 11.911], [3.39, 4.784, 17.745], [5.522, 8.475, 16.515]]}, "structure_after_r2SCAN": {"cell_angstrom": [10.5, 10.5, 31.0], "elements": "O O O O O O O O O O Si O O Si O Si O Si Si Si O O Si O Si Si O O O O O O O O O Si Si Si Si O O O O Si Si Si Si O O O O O O Si O Si Si Si O Si Si O O O Si O O O O O O O O O Hf O O Hf O O O O Hf Hf O Hf Hf O O O O O O O Hf Hf Hf O O O Hf O O O O Hf O O O O O Hf Hf O O O O Hf O O O Hf Hf O O Hf Hf O O O Hf O Hf O O Hf Hf O Hf O Hf O O O O O O O Ga O O O O O O Tc O Tc O Tc Ga Ga O O O O O Tc O Ga O O", "tags": "1111110101100110011011001100011111101000000011001010110101000101010000002122121222221111211211111221122111122212122222112121221122222111112122111111111111111111111111111111", "positions_angstrom": [[2.858, 6.632, 13.078], [5.242, 9.719, 13.48], [9.654, 10.247, 11.121], [1.455, 0.475, 10.151], [7.89, 1.157, 12.541], [3.371, 7.537, 19.452], [4.453, 9.65, 7.042], [0.799, 2.533, 11.712], [8.537, 1.467, 6.594], [8.724, 6.993, 10.875], [3.085, 5.436, 12.022], [7.376, 3.233, 5.281], [0.946, 4.693, 7.283], [4.045, 2.571, 12.447], [5.818, 0.09, 10.843], [6.876, 3.673, 9.204], [5.668, 2.308, 6.806], [7.033, 2.314, 13.281], [1.792, 2.031, 10.506], [7.638, 4.477, 6.322], [7.354, 4.817, 10.212], [6.987, 2.126, 9.684], [7.037, 1.801, 6.066], [3.736, 7.984, 9.101], [3.815, 10.353, 13.996], [10.503, 10.326, 9.766], [4.227, 7.091, 6.695], [0.634, 2.072, 6.874], [2.06, 8.692, 7.176], [1.605, 5.015, 11.504], [3.66, 4.104, 12.804], [3.955, 5.842, 10.707], [9.887, 10.545, 13.787], [9.533, 10.707, 16.958], [10.341, 4.398, 13.46], [10.15, 5.696, 7.306], [8.885, 4.871, 14.052], [1.544, 3.213, 7.612], [5.978, 0.838, 9.453], [6.539, 0.26, 5.689], [0.088, 8.867, 9.008], [5.784, 6.479, 8.671], [7.687, 3.846, 7.82], [4.573, 2.698, 7.932], [8.964, 7.444, 12.398], [4.795, 6.994, 9.896], [0.469, 8.68, 7.426], [9.09, 5.178, 6.181], [5.673, 7.691, 11.048], [5.279, 3.87, 8.846], [6.606, 0.516, 17.159], [10.352, 9.984, 6.65], [3.311, 2.231, 11.041], [8.93, 10.409, 12.528], [9.738, 0.863, 8.781], [0.38, 4.084, 11.958], [5.798, 6.813, 7.064], [8.811, 5.53, 10.206], [4.536, 1.378, 8.888], [9.944, 0.983, 7.18], [3.575, 8.362, 7.512], [10.518, 7.685, 12.725], [6.461, 5.6, 6.235], [10.284, 8.24, 15.294], [6.073, 9.755, 6.905], [5.68, 2.574, 12.458], [9.519, 5.755, 8.8], [6.605, 8.215, 6.754], [3.15, 3.108, 7.271], [6.627, 10.364, 8.321], [1.504, 2.949, 9.2], [10.481, 7.232, 6.909], [4.779, 1.679, 23.714], [1.39, 6.332, 15.674], [1.276, 8.4, 25.104], [1.274, 9.654, 23.52], [7.885, 10.235, 19.873], [6.525, 5.816, 24.003], [6.859, 0.502, 21.952], [1.279, 6.929, 23.716], [6.525, 4.441, 25.473], [8.272, 9.656, 23.521], [10.026, 5.817, 24.003], [4.778, 3.149, 25.105], [9.954, 0.445, 21.858], [1.455, 4.349, 21.426], [8.366, 1.571, 21.099], [10.21, 5.753, 21.861], [8.276, 6.932, 23.713], [2.735, 8.71, 17.037], [2.304, 10.276, 19.388], [1.279, 4.403, 23.524], [8.5, 7.425, 20.832], [1.408, 2.795, 19.926], [1.501, 7.649, 14.098], [5.198, 3.597, 21.488], [1.068, 9.785, 21.337], [3.028, 2.001, 25.531], [3.026, 4.442, 25.482], [2.724, 0.389, 21.779], [3.1, 1.708, 20.31], [10.021, 2.002, 25.531], [3.028, 7.252, 25.531], [0.625, 3.976, 17.377], [7.594, 9.648, 15.07], [8.352, 4.999, 21.311], [2.998, 5.819, 21.902], [6.526, 9.692, 25.479], [8.276, 1.684, 23.705], [4.776, 6.931, 23.712], [6.377, 5.652, 21.876], [10.024, 0.566, 24.004], [10.183, 3.485, 19.081], [6.525, 7.25, 25.53], [10.026, 7.252, 25.529], [4.782, 9.655, 23.518], [4.773, 4.404, 23.522], [3.026, 0.566, 24.003], [3.526, 2.258, 18.146], [4.837, 9.706, 18.503], [1.275, 1.679, 23.72], [4.643, 6.582, 21.017], [4.778, 8.4, 25.103], [1.238, 7.893, 21.188], [3.026, 9.693, 25.472], [8.276, 3.15, 25.1], [7.395, 9.054, 21.396], [4.993, 1.984, 20.388], [8.276, 4.408, 23.518], [6.531, 1.999, 25.528], [8.275, 8.401, 25.104], [10.024, 4.444, 25.475], [6.528, 0.564, 24.003], [9.797, 3.364, 21.22], [8.129, 7.533, 16.973], [1.633, 5.56, 17.561], [10.324, 7.109, 20.031], [9.047, 5.261, 15.597], [1.276, 3.152, 25.108], [5.684, 8.281, 21.04], [3.027, 5.814, 24.008], [10.021, 9.694, 25.476], [9.202, 1.755, 19.182], [3.124, 3.164, 21.715], [4.752, 4.864, 20.069], [10.64, 6.934, 17.944], [6.035, 3.482, 17.807], [1.188, 5.38, 19.658], [9.862, 6.75, 16.27], [4.38, 0.187, 15.562], [10.388, 9.246, 19.612], [8.351, 6.253, 13.319], [6.118, 5.831, 15.95], [9.647, 4.429, 11.009], [5.853, 6.914, 18.462], [4.438, 3.476, 17.304], [3.547, 1.346, 13.422], [3.309, 9.05, 18.583], [2.564, 9.368, 14.052], [6.215, 0.052, 15.626], [9.564, 9.876, 15.43], [9.297, 10.401, 18.689], [8.972, 5.095, 19.42], [8.043, 8.915, 12.527], [6.568, 1.577, 14.721], [4.416, 3.078, 15.676], [7.832, 3.642, 13.715], [6.432, 7.175, 16.897], [7.219, 3.248, 21.202], [6.054, 9.185, 11.901], [3.635, 5.064, 17.47], [5.628, 8.575, 16.196]]}, "run_times": ["melt and quench of 2 cells with the learned potential PET-MAD, 64 runs (172 atoms): 3,094 to 6,171 s each on 4 vCPUs (AMD EPYC, Intel Xeon).", "r²SCAN relaxation, 128 runs (172 atoms): 133 to 1,219 s each on 16 vCPUs (AMD EPYC, Intel Xeon).", "HSE06 single point, 4 runs (172 atoms): 680 to 1,584 s each on 16 vCPUs (AMD EPYC, Intel Xeon)."]}